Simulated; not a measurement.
{"formula": "La3NiPt2Zn3", "space_group": "P-62m", "property": "plasma frequency and Fermi velocity", "method": {"name": "r²SCAN", "program": "The DFT code and BoltzTraP2 26.3.1", "known_error": "In our tests on 28 metals, its plasma frequencies missed the measured ones by 13% in the median and were mostly too high, most of all in the magnets Fe and FeSn, at 1.7 and 2.6 times the measured."}, "notes": ["BoltzTraP2 interpolated the bands from 252 irreducible k-points. The sums over the Fermi surface are at 300 K, without spin–orbit coupling. The plasma frequency is Drude's, unscreened. All electrons are taken to have one mean free path λ, which isn't calculated. Correlations that make electrons heavier are left out."], "structure": {"cell": {"a": 7.411, "c": 4.011}, "sites": [["La", "3f", 0.4094, 0, 0], ["Ni", "1a", 0, 0, 0], ["Pt", "2d", "1/3", "2/3", 0.5], ["Zn", "3g", 0.7829, 0, 0.5]], "relaxed_in": "r²SCAN", "starting_structure": "a calculated one from the Open Quantum Materials Database"}, "values": {"plasma_frequency_eV": 3.56, "rms_fermi_velocity_1e5_m_per_s": 3.71, "resistivity_times_mean_free_path_1e-16_ohm_m2": 15.6, "lowest_plasma_frequency_eV": 3.03, "highest_plasma_frequency_eV": 4.44, "resistivity_times_mean_free_path_along_best_axis_1e-16_ohm_m2": 10.1, "resistivity_times_mean_free_path_along_worst_axis_1e-16_ohm_m2": 21.4}, "ground_state": {"method": "r²SCAN", "program": "dft", "energy_above_hull_meV_per_atom": 16, "magnetic_order": "none"}, "notes_on_the_results": {"notes": ["The plasma frequency is 3.03 eV in the ab plane and 4.44 along c, with a root mean square of 3.56. On their own k-mesh, these sums have 0.75 states per eV and atom at the Fermi level.", "The resistivity times λ is 21.4 × 10⁻¹⁶ Ω m² in the ab plane and 10.1 along c, with a harmonic mean of 15.6."]}, "run_times": {"this_property": ["r²SCAN single point with band energies, 2 runs (9 atoms, 270 k-points): 28 s (bands at 56 k-points) and 42 s (bands at 108 k-points) on 4 vCPUs (AMD EPYC).", "r²SCAN single point with band energies, 3 runs (9 atoms, 270 k-points): from 19 s (bands at 252 k-points) to 34 s (bands at 320 k-points) on 16 vCPUs (AMD EPYC), summing to 86 s.", "BoltzTraP2, band interpolation and Boltzmann transport, 3 runs (9 atoms): from 4 s (6 bands, 56 irreducible k-points) to 6 s (7 bands, 252 irreducible k-points) on 4 vCPUs (AMD EPYC), summing to 15 s.", "Together these used 29 vCPU-minutes."]}}